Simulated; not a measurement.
{"formula": "Ba2FeInO5", "space_group": "Cmc2_1", "property": "relaxed structure and formation energy", "method": {"name": "r²SCAN+U (U = 2.5 eV on Fe)", "program": "dft", "known_error": "On oxides and halides with a U in our tests, it missed measured formation enthalpies by 0.03 eV per atom and volumes by 1% on average. Its competing phases and elements may have used any of our builds. Put on one zero, their energies agreed within 0.13 meV per atom in nine of ten, but about one magnetic run in fifty ended in another state."}, "notes": ["A learned potential took the relaxation's first steps, and DFT finished it. No distortion of lower symmetry was looked for, except any that an order of spins or orbitals brings, so the crystal may be unstable against one.", "The hull is built from a list of measured and predicted phases of these elements, in the same method. Most of those were relaxed by a learned potential and then loosely by DFT, which in a few left the potential's cell as it was.", "The energies of the metals with a U, and of O₂, F₂ and Cl₂, each have a shift that is fitted to measured formation enthalpies.", "A label such as Ba1 counts that element's sites, in the structure's order.", "The formation energy is relative to bcc Ba, Fe's fitted energy, tetragonal In and O₂'s fitted energy.", "Its gap is called direct or indirect in the zone of the magnetic cell, which is twice as large as the crystal's primitive cell and folds its bands.", "In our tests on oxides, the gap in r²SCAN with a U missed measured ones by 0.5 eV on average, and was about as often too wide as too narrow.", "r²SCAN+U can choose the wrong magnetic order, or give one to a crystal that really has none."], "values": {"formation_energy_eV_per_atom": -2.328, "energy_above_hull_meV_per_atom": 89, "band_gap_eV": 2.93, "gap_is_direct": false, "least_direct_gap_eV": 2.95, "density_g_per_cm3": 6.08, "volume_Å3_per_atom": 15.94, "magnetic_order": "antiferromagnetic", "kind_of_order_is_decided_in_this_method": true, "net_moment_μB_per_formula_unit": 0.0, "dimensions_of_bonding": 3, "is_polar": true, "nearest_neighbours_Å": {"Fe–O": 1.83, "In–O": 2.09, "Ba–O": 2.67}, "neighbours": {"Ba1": "8 O at 2.67 to 3.07 Å", "Ba2": "8 O (7 at 2.67 to 2.99 and 1 at 3.40 Å) and 1 In at 3.40 Å [1 more O at 3.62 Å]", "Fe": "4 O (1 at 1.83, 2 at 1.92 and 1 at 1.95 Å) [FeO₄, with angles of 99, 112 and 128°]", "In": "6 O at 2.09 to 2.41 Å [InO₆ octahedron, uneven bonds, angles 77 to 103°]", "O1": "2 Fe at 1.92 Å (128° apart), 1 In at 2.41 Å and 2 Ba at 3.04 and 3.40 Å", "O2": "2 In at 2.21 Å (103° apart) and 3 Ba (1 at 2.73 and 2 at 2.76 Å)", "O3": "1 Fe at 1.95 Å, 2 In at 2.30 Å and 3 Ba (1 at 2.99 and 2 at 3.07 Å)", "O4": "1 In at 2.09 Å and 4 Ba (2 at 2.67 and 2 at 2.70 Å)", "O5": "1 Fe at 1.83 Å and 4 Ba (2 at 2.67 and 2 at 2.73 Å)"}, "shortest_distances_of_other_pairs_Å": {"Fe–In": 3.04, "Ba–Ba": 3.46, "Fe–Fe": 3.46, "In–In": 3.46, "Ba–Fe": 3.5}, "lowest_mixture_of_other_formulas": [{"formula": "Ba2Fe2O5", "space_group": "P2_1/c", "share_of_atoms": 0.5, "formation_energy_eV_per_atom": -2.365, "structure_is_from": "the Materials Project"}, {"formula": "Ba3In2O6", "space_group": "I4/mmm", "share_of_atoms": 0.306, "formation_energy_eV_per_atom": -2.494, "structure_is_from": "the Materials Project"}, {"formula": "BaIn2O4", "space_group": "P2_1/m", "share_of_atoms": 0.194, "formation_energy_eV_per_atom": -2.255, "structure_is_from": "OQMD"}], "energy_above_that_mixture_meV_per_atom": 55}, "structure": {"cell": {"a": 3.465, "b": 15.149, "c": 10.933}, "sites": [["Ba", "4a", 0, 0.1122, 0], ["Ba", "4a", 0, 0.1321, 0.3658], ["Fe", "4a", 0, 0.4435, 0.2332], ["In", "4a", 0, 0.212, 0.6562], ["O", "4a", 0, 0.0532, 0.6568], ["O", "4a", 0, 0.2914, 0.0313], ["O", "4a", 0, 0.3209, 0.2872], ["O", "4a", 0, 0.349, 0.678], ["O", "4a", 0, 0.4981, 0.3827]], "relaxed_in": "r²SCAN+U (U = 2.5 eV on Fe)", "before_relaxation": {"source": "a calculated one from the Alexandria database", "space_group": "Cmc2_1", "cell": {"a": 3.53, "b": 15.266, "c": 11.117}, "sites": [["Ba", "4a", 0, 0.112, 0], ["Ba", "4a", 0, 0.1329, 0.3624], ["Fe", "4a", 0, 0.4428, 0.2336], ["In", "4a", 0, 0.2115, 0.6526], ["O", "4a", 0, 0.0528, 0.6563], ["O", "4a", 0, 0.2917, 0.028], ["O", "4a", 0, 0.3203, 0.2852], ["O", "4a", 0, 0.3493, 0.6754], ["O", "4a", 0, 0.4984, 0.3812]]}}, "notes_on_the_results": {"notes": ["Through its 8 O, Ba1 shares faces with 3 Ba, edges with 3 Ba, 2 Fe and 3 In, and corners with 4 Ba, 2 Fe and 3 In. Through its 8 O, Ba2 shares faces with 3 Ba and 1 In, edges with 3 Ba and 2 In, and corners with 4 Ba, 5 Fe and 2 In. Through its 4 O, Fe shares edges with 2 Ba and 2 In, and corners with 7 Ba and 2 Fe (Fe–O–Fe 128°). Through its 6 O, In shares a face with 1 Ba, edges with 5 Ba, 2 Fe and 2 In, and corners with 5 Ba.", "The crystal lies 89 meV per atom above another structure of this formula, one built by analogy with a form of Ba₂InGaO₅, in space group Ima2. That structure has a formation energy of −2.417 eV per atom and 15.9 Å³ per atom, and is listed with 18 atoms in its primitive cell. On its own mesh of k-points, that structure's gap is 2.3 eV in r²SCAN+U (a full calculation may find another magnetic order, and a gap that differs by about 1 eV).", "Occupations of the d shells' natural orbitals, out of 1 for each spin, with U = 2.5 eV on Fe: Fe, majority 1.00 × 2, 0.99 × 3 and minority 0.25, 0.24, 0.20, 0.13, 0.10."]}, "run_times": {"relaxation_and_ground_state": ["The learned potential PET-OMat, first guess at the structure, which DFT may not use (18 atoms): 9 s on 4 vCPUs (Intel Xeon).", "r²SCAN+U single point, 7 runs (18 atoms): from 24 s (40 k-points, light settings) to 50 s (40 k-points, spin-polarised) on 4 vCPUs (AMD EPYC), summing to 4.1 min.", "r²SCAN+U single point, 12 runs (spin-polarised): from 11 s (36 atoms, 20 k-points, light settings) to 69 s (72 atoms, 36 k-points, light settings) on 16 vCPUs (AMD EPYC), summing to 5.5 min.", "r²SCAN+U relaxation, 2 runs (spin-polarised, 6 steps): 18 s (18 atoms, 40 k-points) and 40 s (36 atoms, 20 k-points) on 16 vCPUs (AMD EPYC).", "r²SCAN+U single point with band energies, 2 runs (36 atoms, 72 k-points, spin-polarised): 79 s (bands at 21 k-points) and 1.8 min (bands at 60 k-points) on 16 vCPUs (AMD EPYC).", "Together these used 2.8 vCPU-hours."]}}